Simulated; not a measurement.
{"formula": "Ni14GeSi", "space_group": "P4/mmm", "property": "magnetic ground state among collinear orders", "method": {"name": "r²SCAN", "program": "dft", "known_error": "On metals of V to Ni other than oxides and halides in our tests, it told rightly whether a magnet has a net moment or is an antiferromagnet in 82 of 96, made strong magnets' net moments 14% too large on average, and gave moments to 13 of 22 that have no magnetic order. Its competing phases and elements may have used any of our builds. Put on one zero, their energies agreed within 0.13 meV per atom in nine of ten, but about one magnetic run in fifty ended in another state."}, "notes": ["The moments are spins alone, and a site's is that within a sphere whose radius is about 0.4 of its atom's shortest bond.", "A label such as Ni1 counts that element's sites, in the structure's order.", "Moments that are too large can reverse the polarisation's sign, as they do in iron.", "In our tests r²SCAN made most magnetic metals' net moments too large, a few by over half. A weak moment can be several times too large, and even a large one may not be real."], "caution": "Some of these results are doubtful; see the notes after them.", "structure": {"cell": {"a": 4.959, "c": 6.935}, "sites": [["Ni", "1a", 0, 0, 0], ["Ni", "1c", 0.5, 0.5, 0], ["Ni", "2e", 0, 0.5, 0.5], ["Ni", "2f", 0, 0.5, 0], ["Ni", "8r", 0.2524, 0.2524, 0.2489], ["Ge", "1b", 0, 0, 0.5], ["Si", "1d", 0.5, 0.5, 0.5]], "relaxed_in": "r²SCAN", "starting_structure": "a calculated one from the Alexandria database"}, "values": {"magnetic_order": "ferromagnetic", "kind_of_order_is_decided_in_this_method": true, "net_moment_μB_per_formula_unit": 7.64, "magnetisation_T": 0.52, "site_moments_μB": {"Ni1": 0.85, "Ni2": 0.88, "Ni3": 0.33, "Ni4": 0.77, "Ni5": 0.56}, "spin_polarisation_at_fermi_level_percent": -76, "list_of_orders": [{"order": "parallel spins", "energy_meV_per_magnetic_atom": 0}, {"order": "spins opposed in half of the Ni5–Ni5 pairs at 3.48 Å (0.6 to 0.9 μB on only 6/7 of the Ni)", "energy_meV_per_magnetic_atom": 4.2}, {"order": "no moments", "energy_meV_per_magnetic_atom": 47}]}, "ground_state": {"method": "r²SCAN", "program": "dft", "energy_above_hull_meV_per_atom": 39}, "notes_on_the_results": {"notes": ["By their coarse meshes of k-points, the list's energies can be several meV off.", "The polarisation is averaged over about 0.1 eV, and is negative since it favours the minority spin.", "This is the lowest state found from 13 collinear starts. The list's distances and energies, per magnetic atom, are from rougher runs with fewer k-points, on the structure relaxed from parallel spins. With the two compared states relaxed and with the full k-points, the best other state lies 4.2 meV per magnetic atom higher. The atoms that count as magnetic here are 6/7 of the Ni."]}}